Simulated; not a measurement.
{"defect": "interstitial F", "place": "1.3 Å from the electrode's outer plane at interface 1", "stack": "monoclinic HfO₂(001) between TiN(111) electrodes", "series": ["Interstitial F, in a stack of monoclinic HfO₂(001) between TiN(111) electrodes, by its depth", "Interstitials at interface 1, in a stack of monoclinic HfO₂(001) between TiN(111) electrodes, by the element", "Interstitial F at the interface, for monoclinic HfO₂ between electrodes, by the electrode"], "model": "The clean cell has 356 atoms and an area of 159 Å², with sides of 15.3 and 10.4 Å. It repeats the electrode and the oxide with no vacuum, so it's a shorted capacitor with two interfaces, whose outer planes of metal are 18.3 Å apart. The electrode is 7 atomic planes of rock-salt TiN(111), ending in Ti. It's strained by +2.5% and 0.0% in the plane, to fit the oxide, which has r²SCAN's lattice. The oxide has its exact formula, with no further oxygen for the electrode. From interface 1 to 2, its planes of 12 cations have 12, 24, 24, 24, 24, 24 and 12 O atoms before, between and after them. The learned potential PET-MAD annealed its faces from 2200 K, with springs that kept the electrode whole and the layers from mixing. r²SCAN took the lowest of 3 such stacks, tried 28 local disturbances on it (none of the last round lowered it by over 0.06 eV), and relaxed its atoms and period. It is one model, and a real interface has many structures.", "method": "Plane-wave PAW DFT, with waves that fade out about a cutoff of 510 eV and end at 561, a shifted 2×2×1 k-mesh and 0.2 eV of Gaussian smearing, extrapolated to none. The meta-GGA r²SCAN relaxed all the atoms. The screened hybrid HSE06, the meta-GGA LAK and the GGA PBEsol are single points on its structures. Each functional's last run had a search for lower electronic states, and a free spin unless a note says otherwise. A hybrid gives the oxide the widest gap of these, and is the least suited to the metal. The learned potential PET-MAD tried it in 14 voids of this region, and relaxed 30 more starts around the best. r²SCAN relaxed 5 of the resulting forms. Before r²SCAN's lowest form was chosen, another learned potential relaxed 64 distortions of the best so far, and r²SCAN relaxed 3 of the new forms that it gave. The lattice is the clean stack's. Every formation energy includes r²SCAN's step to a 4×4×1 mesh, which is −0.00 eV. The oxide's band edges are its bulk's in the same functional, lined up by the potential at its inner atoms. The cell is neutral, so any charge on the defect comes from the electrodes, whose Fermi level sets it. Every value is for this cell's 6.3 × 10¹³ defects per cm², with no correction to a lone defect. Inside the oxide that density favours smaller charges, lowers a positive defect's levels and raises a negative one's. No value has vibrations or temperature.", "known_errors": "Against 10 measured barriers for electrons, in stacks with stoichiometric interfaces, HSE06 was 1.34 eV off on average (42% of their size), mostly too low. That failed our check, as it did no better between like cases than predicting no change. Against 8 measured barriers for electrons, in stacks with oxidised interfaces, HSE06 was 0.80 eV off on average (25% of their size), mostly too low. That failed our check, as it did no better between like cases than predicting no change. A defect's shift of the barrier had the measured sign in 9 of 9 cases in HSE06, as a median over sites, though 7 of those medians were under 0.1 eV. No formation energy or size of a shift was checked. Where this model's barriers differ from a real gate's, a defect inside the oxide can take another charge there, and its energy differs by about its charge times that. In r²SCAN, doubling the cell's area (at one k-point) lowered the formation energies of charged defects inside the oxide by 0.07 to 0.21 eV in HfO₂ (four cases, averaging 3.5% of their mean size) and by 0.4 to 0.5 eV in SiO₂ (three, 23%). It moved two in amorphous Al₂O₃ by −0.1 and +0.7 eV, the second of which had rebuilt the small cell's glass, and two at an interface by up to 0.06 eV. A harder search, from other random starts, agreed within 0.02 eV in 22 of 23 sampled cases, and lowered one O vacancy in a glass by 1.4 eV (23%). Both used only PET-MAD. Further starts from another learned potential lowered 5 of 50 cases by over 0.1 eV, by a median of 0.4 eV (19%) and up to 4.8, and the method says whether this case had those. No search annealed, so a lower form can still be missed, above all in a glass.", "notes": ["In PBEsol the oxide's inner atoms hold a little charge at the Fermi level, in the tails of the electrode's states or in states of their own.", "HSE06 gave no result. It ran out of memory or crashed, on the largest machine too."], "conventions": "A formation energy exchanges atoms with F₂ molecules. Edges and peaks count from the Fermi level, and the near atoms' places from the defect, with z rising through the oxide from interface 1 to 2. The barrier runs from the Fermi level to the oxide's conduction edge. The bands' shift fades towards a far electrode because the two are shorted. The barrier's shift follows that of the bands back to the nearer interface, and a positive one raises the electrode's effective work function. A peak is one in the density of Kohn–Sham states on the oxide's atoms near the defect, between −5 and +2.8 eV, and isn't a charge transition level. An orbital of both spins that lay wholly on those atoms would count as two states.", "formation_energy_eV": {"LAK": -4.5, "r²SCAN": -4.55, "PBEsol": -4.23}, "electron_barrier_of_the_clean_interface_eV": {"LAK": 0.58, "r²SCAN": 0.5, "PBEsol": 0.34}, "shift_of_that_barrier_eV": {"LAK": -0.07, "r²SCAN": -0.07, "PBEsol": -0.06}, "agreement_of_the_functionals": {"formation_energy": "the same sign in all, with a spread of 0.32 eV, or 7% of its mean size", "shift_of_the_barrier": "the same sign in all, with a spread of 0.01 eV, or 15% of its mean size"}, "relaxed_structure": {"r²SCAN": {"bonds_angstrom": {"F357": {"Ti140": 2.07, "Hf161": 2.08, "Ti137": 2.2}}, "largest_move_of_a_host_atom_angstrom": {"within 5 Å": 0.23, "beyond": 0.09}, "near_atoms_angstrom": {"F357": [0.0, 0.0, 0.0], "Ti140": [0.78, -1.23, -1.48], "Hf161": [-1.2, 0.55, 1.6], "Ti137": [-0.73, 1.51, -1.42], "O149": [-2.17, -0.99, 0.75], "O142": [0.67, 2.44, -0.12], "O147": [2.52, -0.44, 0.1], "O171": [0.39, -0.57, 2.48], "N120": [0.75, 0.59, -2.5], "Hf153": [1.65, -1.82, 1.41], "O141": [0.65, -2.77, -0.08], "Ti136": [-2.46, -1.13, -1.29], "Ti121": [2.29, 1.4, -1.38], "N119": [-0.86, -1.96, -2.45], "O178": [0.09, 2.06, 2.72], "N116": [-2.33, 0.58, -2.43], "O166": [2.52, 1.66, 1.97]}}}, "other_minima_without_the_electronic_search": {"r²SCAN": [{"eV_higher": 0.06, "bonded_to": "two Hf and two Ti"}, {"eV_higher": 0.39, "bonded_to": "three Ti and two Hf"}, {"eV_higher": 0.43, "bonded_to": "three Ti and one Hf"}, {"eV_higher": 0.95, "bonded_to": "two Ti and one Hf"}, {"eV_higher": 1.41, "bonded_to": "two Hf and one Ti", "spin_in_the_oxide_muB": 0.1}]}, "electrons": {"LAK": {"oxide_edges_nearest_the_defect_in_the_clean_stack_eV": {"valence": -4.22, "conduction": 0.58}, "those_edges_as_the_layer_of_defects_shifts_them_eV": {"valence": -4.24, "conduction": 0.56}, "peaks_that_it_adds_in_that_gap": "none found", "bader_electrons_gained_by_the_electrode": -0.46, "bader_charges": {"F357": -0.85, "Ti140": 1.78, "Hf161": 2.61, "Ti137": 1.44}, "their_changes_from_the_clean_stack": {"Ti140": 0.22, "Hf161": 0.41, "Ti137": 0.31}, "spin_on_the_near_atoms_muB": 0.15, "shift_of_the_oxide's_bands_eV_by_distance_from_that_interface": {"4 Å": -0.04, "7 Å": -0.04, "9 Å": -0.03, "12 Å": -0.02, "15 Å": 0.0}}, "r²SCAN": {"oxide_edges_nearest_the_defect_in_the_clean_stack_eV": {"valence": -4.09, "conduction": 0.5}, "those_edges_as_the_layer_of_defects_shifts_them_eV": {"valence": -4.11, "conduction": 0.47}, "peaks_that_it_adds_in_that_gap": "none found", "bader_electrons_gained_by_the_electrode": -0.42, "bader_charges": {"F357": -0.84, "Ti140": 1.72, "Hf161": 2.56, "Ti137": 1.41}, "their_changes_from_the_clean_stack": {"Ti140": 0.23, "Hf161": 0.39, "Ti137": 0.27}, "spin_on_the_near_atoms_muB": 0.02, "shift_of_the_oxide's_bands_eV_by_distance_from_that_interface": {"4 Å": -0.04, "7 Å": -0.04, "9 Å": -0.03, "12 Å": -0.02, "15 Å": 0.0}}, "PBEsol": {"oxide_edges_nearest_the_defect_in_the_clean_stack_eV": {"valence": -3.63, "conduction": 0.34}, "those_edges_as_the_layer_of_defects_shifts_them_eV": {"valence": -3.65, "conduction": 0.32}, "peaks_that_it_adds_in_that_gap": "none found", "bader_electrons_gained_by_the_electrode": -0.39, "bader_charges": {"F357": -0.82, "Ti140": 1.64, "Hf161": 2.45, "Ti137": 1.36}, "their_changes_from_the_clean_stack": {"Ti140": 0.22, "Hf161": 0.36, "Ti137": 0.25}, "spin_on_the_near_atoms_muB": 0.0, "shift_of_the_oxide's_bands_eV_by_distance_from_that_interface": {"4 Å": -0.03, "7 Å": -0.04, "9 Å": -0.03, "12 Å": -0.01, "15 Å": 0.0}}}, "run_times": ["survey of an interstitial's places with the learned potential PET-MAD (357 atoms): 185 s on 16 vCPUs (AMD EPYC).", "search of the defect's forms with the learned potential PET-MAD (357 atoms): 412 s on 16 vCPUs (Intel Xeon).", "relaxation with r²SCAN, 7 runs (356 to 357 atoms): 173 to 5,596 s each on 32 vCPUs (AMD EPYC, AMD EPYC 9755).", "single point with r²SCAN (356 atoms): 2,931 s on 32 vCPUs (AMD EPYC).", "relaxations with a learned potential, and not DFT (357 atoms): 16 s on one shared H100.", "relaxation with r²SCAN, 3 runs (357 atoms): 63 to 85 s each on one H100.", "single point with r²SCAN, 2 runs (357 atoms): 111 to 135 s each on one H100.", "single point with r²SCAN (356 atoms): 140 s on one H200.", "single point with HSE06 (356 atoms): 3,213 s on one H200.", "single point with HSE06, with no result as it ran out of memory: 1,013 s on one H100.", "run in the DFT code that needed a larger machine (357 atoms): 6,366 s on 60 vCPUs (AMD EPYC).", "single point with LAK (356 atoms): 3,915 s on 32 vCPUs (AMD EPYC).", "single point with LAK (357 atoms): 189 s on one H100.", "single point with PBEsol (356 atoms): 675 s on 32 vCPUs (AMD EPYC).", "single point with PBEsol (357 atoms): 52 s on one H100."]}